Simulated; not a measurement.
{"formula": "TiVMoMn", "space_group": "P4mm", "property": "magnetocrystalline anisotropy and orbital moments", "method": {"name": "r²SCAN with spin–orbit coupling, in the projected form, by second variation, summed by tetrahedra", "program": "dft", "known_error": "On 20 ferromagnetic metals in our tests, given their measured structures and orders, it had the measured easy direction for 16 and the anisotropy constant within a factor of two for 10, but another order can reverse its sign. r²SCAN has no unique form for spins that can tilt. On 60 random magnets with small cells, in the DFT code but with smearing, older PAW data and coarser k-meshes, the spin–orbit part in its multicollinear form, which we trust less, differed from the projected form's by a median of 21%, and had the other sign for 6. In the projected form, second variation came within 10% of self-consistent runs for 56 of the 58 of those that had both."}, "notes": ["In the calculated order, spins are opposed in all of the Mn–V pairs at 2.65 Å and in none of the Mn–Mn pairs at 3.08 Å. The real crystal's pattern can be another.", "The anisotropy is for 0 K, and includes the dipolar energy. We haven't tested the orbital moments against measurements.", "The remaining notes are on the crystal's structure and ground state.", "r²SCAN can give a metal moments that are too large, or that the real one lacks, and can choose the wrong order."], "structure": {"cell": {"a": 3.085, "c": 6.191}, "sites": [["Ti", "1a", 0, 0, 0], ["V", "1a", 0, 0, 0.5076], ["Mo", "1b", 0.5, 0.5, 0.7437], ["Mn", "1b", 0.5, 0.5, 0.2652]], "relaxed_in": "r²SCAN", "starting_structure": "a calculated one from the Alexandria database"}, "values": {"anisotropy_constant_MJ_per_m3": 0.4, "anisotropy_energy_meV_per_magnetic_atom": 0.073, "easy_axis": "c", "direction_is_clear_of_the_k_point_error": true, "orbital_moments_μB": {"spins along c": {"Ti": -0.021, "V": -0.023, "Mo": -0.012, "Mn": 0.01}, "spins along a": {"Ti": -0.015, "V": -0.026, "Mo": -0.005, "Mn": 0.009}}}, "ground_state": {"method": "r²SCAN", "program": "dft", "energy_above_hull_meV_per_atom": 74, "magnetic_order": "antiferromagnetic"}, "notes_on_the_results": {"notes": ["Spin–orbit coupling is added to the collinear state by second variation. In r²SCAN the spin moments within atomic spheres are Ti ±0.53, V ±1.35, Mo ±0.34, Mn ±3.13 μB. The magnetic atoms are taken to be those of V and Mn.", "The easy axis is c. Spins at right angles to it, along a, cost 0.073 meV per magnetic atom more, so K = 0.397 MJ/m³, to within about 0.129 from the k-points and how they are summed.", "In meV per magnetic atom, the energy along a less that along c is made of +0.056 from spin–orbit coupling in second variation with smearing, +0.047 from removing the smearing and −0.030 from the dipolar fields between the atoms (without a sample's shape). Half the change in each element's spin–orbit energy is Ti −0.005, V −0.008, Mo +0.069, Mn +0.000. That splits what two elements cause together equally between them, and would add up to the first part if second order were exact. The shares leave out what removing the smearing adds, so they are at best a rough guide to which element causes the anisotropy.", "Orbital moments are means over a site's atoms, projected on orthogonalised (Löwdin) atomic orbitals, in second variation, and positive where parallel to the atom's spin.", "The dipolar part is summed over the spin density of the run without spin–orbit coupling. It leaves out each atom's field on itself, taking an atom to be all the points that lie nearest to it. With touching spheres as the atoms, it would be −0.029 meV per magnetic atom, in place of −0.030.", "In its projected form, r²SCAN sees the spin density only along the direction that is being tested, so a tilt of the spins away from that direction has no exchange field.", "The finest k-mesh has 7,776 points. The directions' energies are summed on it by tetrahedra, which have no smearing but converge more slowly with the k-mesh. The density, the spin and orbital moments and the elements' shares have a Gaussian smearing of 0.1 eV. The PAW data and the cutoff, of 528 eV, are the defaults of the DFT code."]}, "run_times": {"this_property": ["r²SCAN single point (8 atoms, 288 k-points, spin-polarised): 14 s on 4 vCPUs (Intel Xeon).", "NumPy and SciPy, dipolar sum over the spin density: 2 s on 4 vCPUs (Intel Xeon).", "r²SCAN single point with force-theorem magnetic anisotropy, continued from the converged state, 2 runs (8 atoms, 288 k-points, spin-polarised): 2.8 min (2,304-point k-mesh for the non-self-consistent bands) and 7.8 min (7,776-point k-mesh for the non-self-consistent bands) on 4 vCPUs (Intel Xeon).", "Together these used 44 vCPU-minutes."]}}